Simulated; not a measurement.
{"formula": "Li2AgSb", "space_group": "F-43m", "property": "surface energy and band edges", "of": {"face": "(3 3 1)", "terminations": ["Li, with Sb at 0.38 Å beneath it as cut", "Li, with Ag at 0.38 Å beneath it as cut"]}, "method": {"name": "r²SCAN on a slab", "program": "dft"}, "notes": ["The slab's two sides differ, so its energy and stress are their means, and any pair of numbers is in the order of the terminations.", "The slab is bare and stoichiometric. A learned potential (PET-OMat) chose its cut.", "The values leave out spin–orbit coupling.", "The remaining notes are on the crystal's structure and ground state.", "With spin–orbit coupling a gap in r²SCAN is usually too narrow, so it needn't be nearer the real one than the gap without."], "caution": "Some of these results are doubtful; see the notes after them.", "structure": {"cell": {"a": 6.615}, "sites": [["Li", "4a", 0, 0, 0], ["Li", "4c", 0.25, 0.25, 0.25], ["Ag", "4b", 0.5, 0.5, 0.5], ["Sb", "4d", 0.75, 0.75, 0.75]], "relaxed_in": "r²SCAN", "starting_structure": "a measured one from the Crystallography Open Database", "slab": {"atoms": 44, "thickness_A": 16.7, "surface_cell": {"a": 4.68, "b": 10.46, "gamma": 77.1}}}, "values": {"mean_surface_energy_J_per_m2": null, "ionisation_energy_eV": null, "electron_affinity_eV": null}, "ground_state": {"method": "r²SCAN", "program": "dft", "energy_above_hull_meV_per_atom": 0, "magnetic_order": "none"}, "notes_on_the_results": {"notes": ["As cut, the slab has an electric field inside, from a polar cut or from charge that passes between its sides, and it wasn't relaxed. Another termination of this face needn't have one. Such a field tilts a slab's levels, and makes its energy depend on its thickness. So its figures are unreliable, and none is given as a value.", "The cut breaks 6.3 Ag–Sb (2.86 Å) and 6.3 Li–Sb (2.86 Å) bonds per nm², besides 21.0 Li–Ag (2.86 to 3.31 Å), 14.7 Li–Sb (3.31 Å) and 10.5 Li–Li (2.86 Å) contacts, for the two new faces together.", "The remaining notes are on the crystal's structure and ground state.", "Learned potentials relaxed some other structures of this formula and put them higher, and DFT didn't calculate them, so one may still be lower.", "Without spin–orbit coupling, a narrow gap in r²SCAN of a compound of Sb, Te, Hg or Tl can be too wide as well as too narrow."], "on_the_method": {"known_error": "None applies, since it gives no value."}}, "run_times": {"this_property": ["The learned potential PET-OMat, first guess at the structure, which DFT may not use (4 atoms): 6 s on 4 vCPUs (AMD EPYC).", "The learned potential PET-OMat, screening and relaxations of candidate slabs, 3 runs (at most 128 atoms): from 31 s (1 face) to 2.3 min (8 faces) on 16 vCPUs (AMD EPYC), summing to 3.8 min.", "r²SCAN relaxation in a fixed cell, 6 runs (cell with vacuum): from 25 s (28 atoms, 20 k-points, 4 steps) to 3.3 min (88 atoms, 9 k-points, 5 steps) on 16 vCPUs (Intel Xeon), summing to 7.5 min.", "r²SCAN single point, 9 runs: from 11 s (4 atoms, 324 k-points) to 73 s (28 atoms, 30 k-points, cell with vacuum) on 4 vCPUs (Intel Xeon), summing to 4.9 min.", "r²SCAN single point, 16 runs: from 22 s (24 atoms, 144 k-points, cell with vacuum) to 6.9 min (88 atoms, 36 k-points, cell with vacuum) on 16 vCPUs (Intel Xeon), summing to 22 min.", "r²SCAN single point with band energies, 3 runs (cell with vacuum): from 80 s (40 atoms, 30 k-points, bands at 22 k-points) to 2.7 min (48 atoms, 24 k-points, bands at 22 k-points) on 16 vCPUs, summing to 6.0 min.", "r²SCAN single point with band energies (4 atoms, 6×6×6 k-mesh, bands at 1 k-point): 6 s on 4 vCPUs (Intel Xeon).", "HSE06 single point with band energies (4 atoms, 6×6×6 k-mesh, bands at 1 k-point): 11 s on 16 vCPUs (AMD EPYC).", "HSE06 single point, 2 runs (cell with vacuum): 45 s (28 atoms, 12 k-points) and 3.9 min (56 atoms, 4 k-points) on 16 vCPUs (Intel Xeon).", "Together these used 12 vCPU-hours.", "These runs were for 5 cuts of its faces together."]}}